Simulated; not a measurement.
{"formula": "CeGaO3", "space_group": "Pnma", "property": "relaxed structure and formation energy", "method": {"name": "r²SCAN+U (U = 1 eV on Ce)", "program": "dft", "known_error": "On oxides and halides of Ce and uranium in our tests, it missed measured formation enthalpies by 0.04 eV per atom on average."}, "notes": ["A learned potential took the relaxation's first steps, and DFT finished it. No distortion of lower symmetry was looked for, except any that an order of spins or orbitals brings, so the crystal may be unstable against one.", "The hull is built from a list of measured and predicted phases of these elements, in the same method. Most of those were relaxed by a learned potential and then loosely by DFT, which in a few left the potential's cell as it was.", "The energies of the metals with a U, and of O₂, F₂ and Cl₂, each have a shift that is fitted to measured formation enthalpies.", "A label such as O1 counts that element's sites, in the structure's order.", "The formation energy is relative to Ce's fitted energy, α-Ga and O₂'s fitted energy.", "The relaxed crystal is itself among the listed phases, one from the Materials Project.", "The electrons with a U may settle in several states, and this is the lowest that a search found in this cell. The moment on Ce is the spin alone, without the orbital moment, which opposes the spin and is usually larger.", "In our tests on UO₂, CeO₂ and CeF₃, the gap in r²SCAN+U was about 1 to 3 eV too narrow (against the measured gaps in Chen and Kaltsoyannis, J. Phys. Chem. C 126, 11426, 2022; Lukens et al., Chemical Science, 2023; and Itoh et al., Journal of Luminescence, 2009).", "r²SCAN+U can choose the wrong magnetic order, or give one to a crystal that really has none."], "caution": "Some of these results are doubtful; see the notes after them.", "structure": {"cell": {"a": 5.516, "b": 7.771, "c": 5.463}, "sites": [["Ce", "4c", 0.0296, 0.25, 0.4934], ["Ga", "4a", 0, 0, 0], ["O", "4c", 0.4863, 0.25, 0.5736], ["O", "8d", 0.2156, 0.539, 0.7154]], "relaxed_in": "r²SCAN+U (U = 1 eV on Ce)", "before_relaxation": {"source": "a calculated one from the Open Quantum Materials Database", "space_group": "Pnma", "cell": {"a": 5.511, "b": 7.778, "c": 5.498}, "sites": [["Ce", "4c", 0.0337, 0.25, 0.4923], ["Ga", "4a", 0, 0, 0], ["O", "4c", 0.4883, 0.25, 0.5729], ["O", "8d", 0.2187, 0.5394, 0.7194]]}}, "values": {"formation_energy_eV_per_atom": -3.036, "energy_above_hull_meV_per_atom": 0, "band_gap_eV": 1.79, "gap_is_direct": false, "least_direct_gap_eV": 1.8, "density_g_per_cm3": 7.31, "volume_Å3_per_atom": 11.71, "magnetic_order": "ferromagnetic", "kind_of_order_is_decided_in_this_method": false, "net_moment_μB_per_formula_unit": 1.0, "dimensions_of_bonding": 3, "is_polar": false, "nearest_neighbours_Å": {"Ga–O": 1.98, "Ce–O": 2.38}, "neighbours": {"Ce": "10 O at 2.38 to 3.11 Å [2 more O at 3.25 Å]", "Ga": "6 O (4 at 1.98 and 2 at 1.99 Å) [GaO₆ octahedron]", "O1": "2 Ga at 1.99 Å (156° apart) and 4 Ce (2 at 2.38 to 2.56 and 2 at 3.03 to 3.11 Å)", "O2": "2 Ga at 1.98 Å (156° apart) and 3 Ce (1 at 2.41, 1 at 2.64 and 1 at 2.75 Å)"}, "shortest_distances_of_other_pairs_Å": {"Ce–Ga": 3.24, "Ce–Ce": 3.83, "Ga–Ga": 3.88}, "lowest_mixture_of_other_formulas": [{"formula": "Ce3GaO6", "space_group": "Cmc2_1", "share_of_atoms": 0.667, "formation_energy_eV_per_atom": -3.436, "structure_is_by_analogy": true}, {"formula": "Ga2O3", "space_group": "C2/m", "share_of_atoms": 0.333, "formation_energy_eV_per_atom": -2.176, "structure_is_from": "the Materials Project"}], "energy_above_that_mixture_meV_per_atom": -21}, "measured": ["Measured on CeGaO3 (perovskite): density 7.333 g/cm³ (from unit-cell volume)."], "notes_on_the_results": {"notes": ["The lowest orders that were compared lie within 1 meV per magnetic atom of each other, so in this method the crystal would order only below about 10 K, if at all, unless other pairs of spins couple more strongly.", "Through its 10 O, Ce shares faces with 2 Ce and 4 Ga, edges with 4 Ce and 4 Ga, and corners with 8 Ce. Through its 6 O, Ga shares faces with 4 Ce, edges with 4 Ce, and corners with 6 Ga (Ga–O–Ga 156°).", "Another structure of this formula, one built by analogy with a form of CeAlO₃, in space group R-3c, lies 9 meV per atom above the crystal.", "Not all of this formula's structures in our list were calculated, and another may lie nearer to the crystal in energy than the one that is 9 meV per atom higher.", "The magnetic order is undecided, since the lowest states are too close to rank with confidence.", "Occupations of the f shells' natural orbitals, out of 1 for each spin, with U = 1 eV on Ce: Ce, majority 1.00, 0.03, 0.02 × 2, 0.01 × 3 and minority 0.03, 0.02 × 2, 0.01 × 4.", "The band gap is indirect, from Γ to a point near k = (0, 0, 0.17). At their nearest, the two edges' k-points lie 0.19 Å⁻¹ apart. Both edges of the gap belong to the majority spin. The least direct gap within one spin lies at Γ. Here k is in the reciprocal axes of the conventional cell."]}, "run_times": {"relaxation_and_ground_state": ["r²SCAN+U single point, 15 runs (20 atoms): from 21 s (36 k-points, light settings) to 72 s (48 k-points, spin-polarised, light settings) on 4 vCPUs (AMD EPYC), summing to 14 min.", "r²SCAN+U single point, 14 runs (spin-polarised): from 31 s (40 atoms, 18 k-points, light settings) to 2.6 min (20 atoms, 192 k-points) on 16 vCPUs, summing to 16 min.", "r²SCAN+U search for the lowest filling of the orbitals, 2 runs (20 atoms, 18 k-points, spin-polarised, light settings): 40 to 41 s each on 4 vCPUs (AMD EPYC).", "r²SCAN+U relaxation (20 atoms, 36 k-points, spin-polarised, 7 steps): 89 s on 16 vCPUs (AMD EPYC).", "r²SCAN+U single point with band energies, 2 runs (20 atoms, 192 k-points, spin-polarised): 58 s (bands at 14 k-points) and 68 s (bands at 75 k-points) on 16 vCPUs (AMD EPYC).", "Together these used 6.1 vCPU-hours."]}}